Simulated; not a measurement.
{"property": "core-level binding energies and their shifts (XPS)", "surface": "bare GaN(10-10)", "species": "Si2Cl6 (hexachlorodisilane), adsorbed whole. 1 of its Si is bonded to 1 N of the surface; 3 of its Cl are each bonded to 1 Ga of the surface.", "structure_from": "r²SCAN+rVV10 in our DFT code relaxed it, after a search with a learned potential. It's the lowest structure found in which the adsorbate stays whole, but the search also met a lower product of a reaction. In that functional it lies at -2.47 eV from the clean slab and the free adsorbate.", "series": ["Core levels after adsorption of Si2Cl6 on the bare nonpolar faces of hexagonal semiconductors, changing the compound"], "slab": "The slab was cut from the bulk crystal, with 4 bilayers and a bare, relaxed back. The lowest 2 are held. Here its cell has 48 Ga, 48 N, 2 Si and 6 Cl in all, on 0.99 nm², which makes 1.01 of the added species per nm².", "definition": "A binding energy is the energy that takes one electron out of that atom's core shell, with the other electrons relaxed and the nuclei held, as in the main line of an X-ray photoelectron spectrum (XPS). It counts from the clean face's vacuum level, with the substrate's own lines held where they are on the clean face, as spectra are aligned in practice. A measured spectrum counts from the sample's Fermi level, and so lies several eV lower, so it's the distances between the lines here, the substrate's included, that compare with one. A shift is this line less the other, so that a positive one is a higher binding energy. Its initial-state part is the change in the depth of the shell's Kohn–Sham level without a hole, and its final-state part is the rest, which is negative where the hole is better screened. Satellites, multiplets and vibrations are left out.", "method": "Plane-wave PAW DFT in VASP 6.6.1, in r²SCAN, HSE06 and PBEsol, all on that one structure, with a cutoff of 450 eV, real-space projectors, Gaussian smearing of 0.05 eV, the Γ point, and the Coulomb kernel cut off across the vacuum. The PAW files are Ga_d, N_GW, Si_GW and Cl_GW. Each energy is the difference of two self-consistent total energies, with and without the hole (ΔSCF). The hole is spherical and has no spin, and the rest of the core is frozen. The runs have no spin. The electron leaves the slab. Our own classical correction turns the thin slab, with a hole in every cell, into a thick solid with one hole. It treats the hole as a charge in a layered dielectric (after Komsa and Pasquarello, Phys. Rev. Lett. 110, 095505, 2013), whose permittivity is the slab's own answer to a field in r²SCAN. With a hole the bands' fillings are held, with few or no empty bands, so VASP's warnings of too few bands and of their order are expected. The energy is minimised until a step gains under 3 meV, or for at most 16 steps (twice, if those still gain over 30), in PBEsol from the ground state's orbitals, and then in each other functional from the last one's. That aims at the state which grows out of the ground state, though where the hole pulls an empty level down, electrons can drift into it. Charges are Bader's, from critic2, and count the hole's own. They're only a rough guide to a shift, since a hole makes its atom's basin swell, and the border between two atoms of one element moves easily. So a species' gain of Bader electrons overstates what the hole draws from the slab, most of all where its atom is bonded to the surface. A bond here is a distance within about 0.4 Å of the sum of two covalent radii.", "scale": "The calculation gives only differences, so each functional is made to match one measured line of each element, which no shift depends on: Si 2p3/2 at 107.1 eV in SiH4 gas (our estimate from the 107.3 eV that Ozaki et al., 2016 give for Si 2p, which we take for the doublet's centre); Cl 2p3/2 at 207.39 eV in HCl gas (as given by Beach, 1985); Ga 2p3/2 at 1116.4 eV from the Fermi level in gallium (as given by the X-Ray Data Booklet), with HSE06 made to match r²SCAN on GaMe3 gas instead; N 1s at 405.52 eV in NH3 gas (as given by Jana and Herbert, 2023). ", "known_errors": "Our lab check was on OH, water and small molecules on oxides, half of them on TiO₂. r²SCAN missed 14 measured shifts between two lines of one element in one sample by 0.30 eV on average, or 11% of their mean size (HSE06 by 0.31 eV and PBEsol by 0.29 eV), and by 1.1 at most, and had the right sign in 14 of the 14 of 0.2 eV or more. It missed 4 distances between lines of unlike elements by 0.34 eV on average, or 0.16% (HSE06 by 0.26 eV and PBEsol by 0.53 eV), and by 0.5 at most. That met our own marks. It had no case like this one, with such a species on this sort of substrate, so these values' errors may be larger. The scale of Ga is set in a metallic crystal, and carries over to other materials less well. On such scales r²SCAN's binding energies of gases were off from measurements by -0.1 to +0.1 eV for Sn, -1.2 to -0.3 eV for Ti, -1.1 to -0.3 eV for Cr, +0.3 to +0.4 eV for Fe and +0.2 to +0.9 eV for Co (at most 0.3%), and no other element was tested. A distance between such a line and another element's has that error too, and shifts between like compounds should be surer. On the molecules by which we chose the PAW files, r²SCAN's shifts differed on average from those of all-electron PySCF, whose whole core relaxes, by 0.18 eV for Si (7%; 6 molecules; 0.11 eV in the final-state part alone), 0.09 eV for Cl (3%; 7 molecules; 0.03 eV in the final-state part alone), 0.04 eV for Ga (2%; 4 molecules; 0.29 eV in the final-state part alone) and 0.04 eV for N (1%; 8 molecules; 0.02 eV in the final-state part alone). In tests on a few insulators and semiconductors, a line moved by 0.03 eV on average and 0.16 at most with the holes twice as far apart, at the same coverage (21 holes, in PBEsol); by 0.03 eV on average and 0.10 at most with a thicker slab (9 holes, in PBEsol); by 0.01 eV on average and 0.08 at most with a finer k-mesh (15 holes, in PBEsol); by 0.03 eV on average and 0.13 at most with a cutoff of 600 eV and exact projectors (9 holes, in r²SCAN). Between our thin slabs of one compound, the distance of the substrate's own lines from each other varies by up to about 0.4 eV (0.7 in SrTiO₃). No shift of a surface species from a free molecule was checked against measurements, and such a one also has the error of the face's vacuum level. The lines are for this coverage, and include the field of the species in the other cells. In three PBEsol tests outside metals, a quarter of the coverage moved a line by 0.14 to 0.37 eV, or 14 to 27% of the species' change to the vacuum level. A line also depends on its structure: bonds 0.02 Å shorter moved one molecule's Hf 4f by 0.22 eV.", "doubts_on_the_structure": ["It counts as whole, but has 1 Si–Cl bond stretched by over 18%, and so has gone part of the way to a reaction."], "substrate": {"about": "Its own lines are of a hole on one atom near the clean slab's middle, which is only 5 Å under its outermost atoms, moved by their initial-state shifts to the mean of that element's atoms there.", "binding_energy_eV": {"Ga 2p3/2": {"r²SCAN": 1121.56, "HSE06": 1121.52, "PBEsol": 1121.49}, "N 1s": {"r²SCAN": 401.79, "HSE06": 401.79, "PBEsol": 402.08}}, "electronic_permittivity_in_the_slab's_middle_in_r²SCAN": 5.9, "change_of_the_vacuum_level_from_the_clean_face's_in_r²SCAN_eV": 0.07}, "lines": [{"line": "Si 2p3/2", "atom": "Si1", "which_is": "Si in Si2Cl6, bonded to 3 Cl and Si, and to N of the surface", "atoms_like_it_with_itself": 1, "bond_lengths_ang": {"Cl": [2.09, 2.1, 2.48], "Si": [2.39], "surface N": [1.76]}, "height_over_the_clean_face's_outermost_heavy_atom_ang": 1.9, "binding_energy_eV": {"r²SCAN": 107.76, "HSE06": 107.86, "PBEsol": 107.62}, "shifts": [{"from": "free Si2Cl6's Si bonded to 3 Cl and Si", "eV": {"r²SCAN": -1.42, "HSE06": -1.44, "PBEsol": -1.43}, "initial-state_part_in_r²SCAN_eV": 0.08, "final-state_part_in_r²SCAN_eV": -1.5}], "in_r²SCAN": {"bader_charge_without_and_with_the_hole_e": [2.62, 1.62], "species'_gain_of_bader_electrons_with_the_hole": 0.44, "correction_for_the_hole's_images_already_included_eV": 3.59}}, {"line": "Cl 2p3/2", "atom": "Cl2", "which_is": "Cl in Si2Cl6, bonded to Si, and to Ga of the surface", "atoms_like_it_with_itself": 1, "bond_lengths_ang": {"Si": [2.48], "surface Ga": [2.31]}, "height_over_the_clean_face's_outermost_heavy_atom_ang": 1.9, "binding_energy_eV": {"r²SCAN": 204.03, "HSE06": 203.97, "PBEsol": 204.06}, "shifts": [{"from": "free Si2Cl6's Cl bonded to Si", "eV": {"r²SCAN": -2.43, "HSE06": -2.5, "PBEsol": -2.36}, "initial-state_part_in_r²SCAN_eV": -0.63, "final-state_part_in_r²SCAN_eV": -1.8}], "in_r²SCAN": {"bader_charge_without_and_with_the_hole_e": [-0.65, 0.01], "species'_gain_of_bader_electrons_with_the_hole": 0.23, "correction_for_the_hole's_images_already_included_eV": 3.51}}, {"line": "Cl 2p3/2", "atom": "Cl3", "which_is": "Cl in Si2Cl6, bonded to Si, and to Ga of the surface", "atoms_like_it_with_itself": 2, "bond_lengths_ang": {"Si": [2.13], "surface Ga": [2.53]}, "height_over_the_clean_face's_outermost_heavy_atom_ang": 2.3, "binding_energy_eV": {"r²SCAN": 205.39, "HSE06": 205.34, "PBEsol": 205.3}, "shifts": [{"from": "free Si2Cl6's Cl bonded to Si", "eV": {"r²SCAN": -1.07, "HSE06": -1.12, "PBEsol": -1.12}, "initial-state_part_in_r²SCAN_eV": 0.6, "final-state_part_in_r²SCAN_eV": -1.67}], "in_r²SCAN": {"bader_charge_without_and_with_the_hole_e": [-0.7, -0.03], "species'_gain_of_bader_electrons_with_the_hole": 0.19, "correction_for_the_hole's_images_already_included_eV": 3.62}}, {"line": "Si 2p3/2", "atom": "Si4", "which_is": "Si in Si2Cl6, bonded to 3 Cl and Si", "atoms_like_it_with_itself": 1, "bond_lengths_ang": {"Cl": [2.03, 2.12, 2.13], "Si": [2.39]}, "height_over_the_clean_face's_outermost_heavy_atom_ang": 2.8, "binding_energy_eV": {"r²SCAN": 107.73, "HSE06": 107.84, "PBEsol": 107.58}, "shifts": [{"from": "free Si2Cl6's Si bonded to 3 Cl and Si", "eV": {"r²SCAN": -1.46, "HSE06": -1.46, "PBEsol": -1.47}, "initial-state_part_in_r²SCAN_eV": -0.05, "final-state_part_in_r²SCAN_eV": -1.41}], "in_r²SCAN": {"bader_charge_without_and_with_the_hole_e": [1.7, 1.22], "species'_gain_of_bader_electrons_with_the_hole": 0.26, "correction_for_the_hole's_images_already_included_eV": 3.7}}, {"line": "Cl 2p3/2", "atom": "Cl5", "which_is": "Cl in Si2Cl6, bonded to Si", "atoms_like_it_with_itself": 2, "bond_lengths_ang": {"Si": [2.09]}, "height_over_the_clean_face's_outermost_heavy_atom_ang": 3.2, "binding_energy_eV": {"r²SCAN": 204.61, "HSE06": 204.56, "PBEsol": 204.6}, "shifts": [{"from": "free Si2Cl6's Cl bonded to Si", "eV": {"r²SCAN": -1.85, "HSE06": -1.9, "PBEsol": -1.82}, "initial-state_part_in_r²SCAN_eV": -0.36, "final-state_part_in_r²SCAN_eV": -1.49}], "in_r²SCAN": {"bader_charge_without_and_with_the_hole_e": [-0.72, -0.01], "species'_gain_of_bader_electrons_with_the_hole": 0.2, "correction_for_the_hole's_images_already_included_eV": 3.72}}, {"line": "Cl 2p3/2", "atom": "Cl6", "which_is": "Cl in Si2Cl6, bonded to Si", "atoms_like_it_with_itself": 1, "bond_lengths_ang": {"Si": [2.03]}, "height_over_the_clean_face's_outermost_heavy_atom_ang": 4.9, "binding_energy_eV": {"r²SCAN": 205.3, "HSE06": 205.26, "PBEsol": 205.23}, "shifts": [{"from": "free Si2Cl6's Cl bonded to Si", "eV": {"r²SCAN": -1.16, "HSE06": -1.2, "PBEsol": -1.19}, "initial-state_part_in_r²SCAN_eV": 0.06, "final-state_part_in_r²SCAN_eV": -1.22}], "in_r²SCAN": {"bader_charge_without_and_with_the_hole_e": [-0.72, 0.03], "species'_gain_of_bader_electrons_with_the_hole": 0.23, "correction_for_the_hole's_images_already_included_eV": 3.97}}, {"line": "Ga 2p3/2", "atom": "Ga7", "which_is": "surface Ga bonded to 3 N, and to Cl of the species", "atoms_like_it_with_itself": 2, "bond_lengths_ang": {"N": [1.82, 1.94, 1.94], "species Cl": [2.31]}, "height_over_the_clean_face's_outermost_heavy_atom_ang": -0.1, "binding_energy_eV": {"r²SCAN": 1121.82, "HSE06": 1121.8, "PBEsol": 1121.72}, "shifts": [{"from": "the substrate's own line", "eV": {"r²SCAN": 0.26, "HSE06": 0.28, "PBEsol": 0.23}, "initial-state_part_in_r²SCAN_eV": 0.18, "final-state_part_in_r²SCAN_eV": 0.08}], "in_r²SCAN": {"bader_charge_without_and_with_the_hole_e": [1.59, 1.9], "range_of_the_like_atoms'_initial-state_shifts_from_this_one_eV": [0.0, 0.35], "correction_for_the_hole's_images_already_included_eV": 3.32}}, {"line": "Ga 2p3/2", "atom": "Ga8", "which_is": "surface Ga bonded to 3 N, and to Cl of the species", "atoms_like_it_with_itself": 1, "bond_lengths_ang": {"N": [1.88, 1.88, 1.97], "species Cl": [2.52]}, "height_over_the_clean_face's_outermost_heavy_atom_ang": -0.1, "binding_energy_eV": {"r²SCAN": 1122.98, "HSE06": 1123.0, "PBEsol": 1122.8}, "shifts": [{"from": "the substrate's own line", "eV": {"r²SCAN": 1.42, "HSE06": 1.49, "PBEsol": 1.31}, "initial-state_part_in_r²SCAN_eV": 1.39, "final-state_part_in_r²SCAN_eV": 0.03}], "in_r²SCAN": {"bader_charge_without_and_with_the_hole_e": [1.59, 1.86], "correction_for_the_hole's_images_already_included_eV": 3.32}}, {"line": "N 1s", "atom": "N9", "which_is": "surface N bonded to 3 Ga, and to Si of the species", "atoms_like_it_with_itself": 1, "bond_lengths_ang": {"Ga": [1.97, 2.06, 2.07], "species Si": [1.76]}, "height_over_the_clean_face's_outermost_heavy_atom_ang": 0.2, "binding_energy_eV": {"r²SCAN": 402.8, "HSE06": 402.84, "PBEsol": 402.98}, "shifts": [{"from": "the substrate's own line", "eV": {"r²SCAN": 1.01, "HSE06": 1.05, "PBEsol": 0.9}, "initial-state_part_in_r²SCAN_eV": 0.91, "final-state_part_in_r²SCAN_eV": 0.1}], "in_r²SCAN": {"bader_charge_without_and_with_the_hole_e": [-1.83, -1.49], "correction_for_the_hole's_images_already_included_eV": 3.39}}], "agreement_of_the_functionals": {"shifts_whose_sign_they_agree_on": 9, "shifts_whose_sign_they_disagree_on": 0, "their_mean_span": "0.08 eV, or 6% of the shifts' mean size"}, "clean_face's_top_atoms'_binding_energies_in_r²SCAN_eV": ["N bonded to 3 Ga, 0.0 Å deep: 400.98", "Ga bonded to 3 N, 0.3 Å deep: 1122.21", "Ga bonded to 4 N, 0.8 Å deep: 1121.22", "N bonded to 4 Ga, 0.9 Å deep: 402.21"], "structure": {"about": "In Å, with z along the outward normal. The atoms with lines are numbered, and the rest of the species and the slab's nearest atoms follow.", "cell_ang": [[10.845, 0.0, 0.0], [-4.937, 9.095, 0.0], [0.0, 0.0, 24.0]], "atoms": ["Si1 0.00 0.00 0.00", "Cl2 -2.02 1.44 0.01", "Cl3 3.87 -1.05 0.36", "Si4 1.82 -1.26 0.90", "Cl5 -1.17 -1.20 1.25", "Cl6 1.95 -1.35 2.93", "Ga7 -1.76 2.49 -2.03", "Ga8 0.81 -2.15 -2.03", "N9 -0.08 -0.43 -1.70", "Cl 1.44 -3.21 0.17", "Cl 0.91 1.77 0.68", "N -2.60 4.11 -2.02", "N -0.29 -3.47 -2.81", "N 2.51 -1.95 -2.82", "N -2.74 1.06 -2.90", "N 0.02 2.55 -2.80", "Ga 1.03 0.91 -2.79", "Ga -1.86 -0.64 -2.73", "Ga 3.56 -0.52 -2.09", "Ga -4.28 3.89 -2.78", "Ga -1.49 5.41 -2.76", "Ga 2.20 -1.39 -4.69", "Ga -0.59 -2.90 -4.70", "Ga -3.07 1.66 -4.73", "Ga -0.29 3.17 -4.69", "Ga -4.50 1.02 -2.19", "N 2.68 1.07 -1.97", "Ga 1.04 4.02 -2.16", "Ga -2.07 -3.54 -2.18", "N -2.90 -1.95 -1.91", "N 1.25 0.31 -4.65", "N -1.49 -1.18 -4.61", "N -5.52 -0.46 -2.81", "N -4.00 3.36 -4.69", "N 0.20 5.61 -1.95"]}, "run_times": ["the ground state of a slab in VASP, in PBEsol and then r²SCAN and then HSE06, with its answer to a field (104 atoms): 1,717 s on 16 vCPUs (AMD EPYC).", "a core hole of a slab in VASP, in PBEsol and then r²SCAN and then HSE06, 9 runs (104 atoms): 958 to 2,018 s each on 16 vCPUs (AMD EPYC, Intel Xeon)."]}